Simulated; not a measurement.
{"formula": "ThRu2B2", "space_group": "Fddd", "property": "plasma frequency and Fermi velocity", "method": {"name": "r²SCAN", "program": "The DFT code and BoltzTraP2 26.3.1", "known_error": "In our tests on 28 metals, its plasma frequencies missed the measured ones by 13% in the median and were mostly too high, most of all in the magnets Fe and FeSn, at 1.7 and 2.6 times the measured."}, "notes": ["BoltzTraP2 interpolated the bands from 254 irreducible k-points. The sums over the Fermi surface are at 300 K, without spin–orbit coupling. The plasma frequency is Drude's, unscreened. All electrons are taken to have one mean free path λ, which isn't calculated. Correlations that make electrons heavier are left out."], "structure": {"origin_choice": 2, "cell": {"a": 6.532, "b": 9.023, "c": 10.087}, "sites": [["Th", "8a", 0.125, 0.125, 0.125], ["Ru", "16g", 0.125, 0.125, 0.4878], ["B", "16f", 0.125, 0.443, 0.125]], "relaxed_in": "r²SCAN", "starting_structure": "a calculated one from the Materials Project"}, "values": {"plasma_frequency_eV": 3.44, "rms_fermi_velocity_1e5_m_per_s": 4.9, "resistivity_times_mean_free_path_1e-16_ohm_m2": 21.3, "lowest_plasma_frequency_eV": 2.89, "highest_plasma_frequency_eV": 4.11, "resistivity_times_mean_free_path_along_best_axis_1e-16_ohm_m2": 15.3, "resistivity_times_mean_free_path_along_worst_axis_1e-16_ohm_m2": 28.6}, "ground_state": {"method": "r²SCAN", "program": "dft", "energy_above_hull_meV_per_atom": 0, "magnetic_order": "none"}, "notes_on_the_results": {"notes": ["The plasma frequency is 4.11 eV along b, 3.21 along a and 2.89 along c, with a root mean square of 3.44. On their own k-mesh, these sums have 0.28 states per eV and atom at the Fermi level.", "The resistivity times λ is 15.3 × 10⁻¹⁶ Ω m² along b, 24.7 along a and 28.6 along c, with a harmonic mean of 21.3."]}, "run_times": {"this_property": ["r²SCAN single point with band energies, 3 runs (10 atoms, 7×7×7 k-mesh): from 8 s (bands at 99 k-points) to 10 s (bands at 254 k-points) on 16 vCPUs (AMD EPYC), summing to 26 s.", "BoltzTraP2, band interpolation and Boltzmann transport, 2 runs (10 atoms, 4 bands): 4 s (99 irreducible k-points) and 4 s (254 irreducible k-points) on 4 vCPUs (AMD EPYC).", "Together these used 7.5 vCPU-minutes."]}}